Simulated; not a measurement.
{"formula": "Ag2SnTe2S", "space_group": "Cmc2_1", "property": "point defect", "of": {"defect": "Al on Sn's site"}, "method": {"name": "r²SCAN+rVV10 supercell at one k-point, searched from several starting structures in PBEsol, corrected for its size, and set against HSE06's band edges", "program": "VASP 6.6.1, with our DFT code for the band edges and the permittivity, and pydefect 0.10.1 for the correction", "known_error": "Twenty-four acceptors' levels were 0.26 eV from measured ones on average, and mostly too deep; formation energies were 0.5 eV off for Schottky and Frenkel pairs, nearly all in halides, and a like calculation of neutral oxygen vacancies was 0.8 eV off."}, "notes": ["Charges from +1 to −1 were calculated, in a supercell of 48 atoms whose images lie 10.3 Å apart. There, at one mean-value k-point, away from Γ, VASP relaxed eight defect structures with PBEsol, and then, with r²SCAN+rVV10, the best at each charge that the defect held. A relaxation stops, often at its first step in the second functional, once it is predicted to gain under 4 meV more in the first or 8 meV in the second, and that gain is counted. One that runs out of steps may have up to 50 meV left. The size correction (after Kumagai and Oba) uses a static permittivity of 12.3 to 13.9 by axis, from our DFT code's perturbation theory with r²SCAN. That functional gives this crystal a direct gap of only 0.28 eV, so the permittivity is a rough one, from a coarse k-mesh that avoids the points of high symmetry.", "Only the nearest neighbours are listed, so longer bonds may be left out.", "The remaining notes are on the crystal's structure and ground state.", "r²SCAN+rVV10 puts Cu's and Ag's filled d levels too high, so such a compound's gap is typically 0.6 to 1.1 eV too narrow, and can close."], "caution": "Some of these results are doubtful; see the notes after them.", "structure": {"cell": {"a": 13.343, "b": 7.507, "c": 7.085}, "sites": [["Ag", "8b", 0.1448, 0.1743, 0], ["Sn", "4a", 0, 0.3425, 0.4975], ["Te", "8b", 0.1694, 0.1762, 0.6142], ["S", "4a", 0, 0.3503, 0.1368]], "relaxed_in": "r²SCAN+rVV10", "starting_structure": "a calculated one from the Alexandria database"}, "values": {"host_band_gap_eV": 0.59, "stable_charges": [0, -1], "further_charges_may_be_stable": true, "transition_levels": [{"charges": "0/-1", "above_valence_band_eV": null, "below_conduction_band_eV": null}], "formation_energy_with_fermi_level_at_valence_band_top_eV": {"0": null, "-1": 1.09}, "formation_energy_with_fermi_level_in_mid_gap_eV": 0.79, "growth_for_these_energies": {"favours_the_defect": "most", "chemical_potentials_from_elements_at_0_K_eV": {"Al": -2.62, "Sn": -0.71}, "in_equilibrium_with": ["the phases into which the crystal would decompose, in its place", "elemental Te", "solid Ag₂Te from the Materials Project", "solid SnS₂ from the Materials Project", "solid AgAlS₂ from the Materials Project"]}}, "ground_state": {"method": "r²SCAN+rVV10", "program": "our DFT code", "energy_above_hull_meV_per_atom": 72, "magnetic_order": "none"}, "notes_on_the_results": {"notes": ["Aligned by the mean electrostatic potential, HSE06's valence-band top lies 0.30 eV below r²SCAN+rVV10's, and its conduction-band bottom 0.14 eV above r²SCAN+rVV10's, whose gap is 0.15 eV with the supercell's settings. These values leave out spin–orbit coupling, which narrows the ground state's gap by 0.04 eV. Unless it is said below, a deep level stays put while those edges move, so its depth changes by that edge's shift.", "The level (0/−1) isn't settled: at a charge of 0, not every starting structure settled in the search for a distortion that traps its hole. It isn't known whether the defect can turn positive.", "At a charge of −1, it has 2 S at 2.30 to 2.35 Å and 2 Te at 2.57 Å, where Sn had 2 S at 2.51 to 2.56 Å and 2 Te at 2.71 Å.", "These energies put the crystal 72 meV per atom above its competing phases of other formulas, so it is taken as level with them, which narrows the chemical potentials' range or fixes them.", "These further numbers aren't settled. With a calculated band mass of 0.8 free-electron masses, a hydrogen-like model would bind the hole at a charge of 0 by roughly 0.066 eV.", "These numbers aren't settled, and are only for information. With the Fermi level at the valence-band top, the formation energy came out at 1.02 eV or less at a charge of 0. A bound isn't a run's energy, but that of the next charge with a weakly bound carrier added.", "No growth is in equilibrium with so unstable a crystal. Its own atoms' chemical potentials are on average 0.07 eV higher than those that are used, and one element's may be many times that, which would shift the formation energies, but not the levels."]}, "run_times": {"this_property": ["Our DFT code, r²SCAN single point, 2 runs (12 atoms): 15 s (36 k-points) and 29 s (120 k-points) on 4 vCPUs (AMD EPYC).", "Our DFT code, r²SCAN single point with band energies (12 atoms, 72 k-points, bands at 85 k-points): 23 s on 16 vCPUs (AMD EPYC).", "Our DFT code, r²SCAN single point with band energies, 2 runs (12 atoms, 72 k-points): 23 s (bands at 4 k-points) and 27 s (bands at 12 k-points) on 4 vCPUs (AMD EPYC).", "Our DFT code, HSE06 single point with band energies, 2 runs (12 atoms, 48 k-points): 3.9 min (bands at 3 k-points) and 4.5 min (bands at 4 k-points) on 16 vCPUs (AMD EPYC).", "Our DFT code, HSE06 single point (12 atoms, 48 k-points): 3.8 min on 16 vCPUs (AMD EPYC).", "Our DFT code, r²SCAN single point with band energies (12 atoms, 64 k-points, bands at 4 k-points): 20 s on 4 vCPUs (AMD EPYC).", "Our DFT code, r²SCAN DFPT permittivity and Born charges with their ground state (12 atoms, 3×3×3 k-mesh): 4.3 min on 16 vCPUs (AMD EPYC).", "Our DFT code, r²SCAN DFPT Γ-point phonons with their ground state (12 atoms, 3×3×3 k-mesh): 34 min on 16 vCPUs (AMD EPYC).", "pydefect, finite-size charge corrections, 7 runs: 3 to 4 s each on 4 vCPUs (AMD EPYC), summing to 22 s.", "Its runs, timed or not, include those on the perfect crystal, and any on an element, but not those behind its hull of competing phases."]}}